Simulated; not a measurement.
{"formula": "BaSc2Sn2O", "space_group": "P4/mmm", "property": "electric field gradients and quadrupole couplings", "method": {"name": "r²SCAN", "program": "dft", "known_error": "In our tests on 74 crystals, 83 quadrupole couplings of various elements lay typically 10% from the measured ones, and within 25% four times in five, though small ones can be far off."}, "notes": ["The gradients are for atoms at rest. Vzz is the tensor's principal value of largest size. A coupling is the size of eQVzz/h, for the isotope's tabulated quadrupole moment Q (Stone, IAEA, INDC(NDS)-0833, 2021).", "Spin–orbit coupling is left out, which can move the gradients at and beside Sn. In our tests it moved some heavy elements' by next to nothing, and Bi's in Bi₂Se₃ by over half."], "caution": "Some of these results are doubtful; see the notes after them.", "structure": {"cell": {"a": 4.589, "c": 6.738}, "sites": [["Ba", "1a", 0, 0, 0], ["Sc", "2e", 0, 0.5, 0.5], ["Sn", "2h", 0.5, 0.5, 0.2177], ["O", "1b", 0, 0, 0.5]], "relaxed_in": "r²SCAN", "starting_structure": "a calculated one from the Alexandria database"}, "values": {"sites": {"Ba": {"Vzz_1e21_V_per_m2": 1.32, "asymmetry": 0.0, "isotope": "137Ba", "quadrupole_coupling_size_MHz": 7.51, "highest_NQR_line_MHz": 3.75}, "Sc": {"Vzz_1e21_V_per_m2": -1.2, "asymmetry": 0.93, "Vzz_axis": "at right angles to c (towards a neighbouring O)", "isotope": "45Sc", "quadrupole_coupling_size_MHz": 6.39, "highest_NQR_line_MHz": 1.24}, "Sn": {"Vzz_1e21_V_per_m2": 21.4, "asymmetry": 0.0}, "O": {"Vzz_1e21_V_per_m2": -1.69, "asymmetry": 0.0, "isotope": "17O", "quadrupole_coupling_size_MHz": 1.04, "highest_NQR_line_MHz": 0.313}}}, "ground_state": {"method": "r²SCAN", "program": "dft", "energy_above_hull_meV_per_atom": 91, "magnetic_order": "none"}, "notes_on_the_results": {"notes": ["At Ba, Sn and O, a coarser mesh of k-points may change the gradient by up to a quarter, or by 0.04 × 10²¹ V/m² where it is small.", "Where the asymmetry is near 1, Vzz's sign and axis say little."]}, "run_times": {"this_property": ["r²SCAN single point with electric field gradients (6 atoms, 2,704 k-points): 11 s on 16 vCPUs (AMD EPYC).", "r²SCAN single point with electric field gradients (6 atoms, 1,372 k-points): 28 s on 4 vCPUs (Intel Xeon).", "Together these used 4.8 vCPU-minutes."]}}